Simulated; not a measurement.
{"formula": "Ir2GeSi", "space_group": "Pmn2_1", "property": "orbital make-up of the electronic states", "method": {"name": "r²SCAN, with Löwdin's projections of the states", "program": "our DFT code", "known_error": "In our tests on 61 crystals, our DFT code and VASP agreed within 0.05 eV on a centre and 1 point on a share nine times in ten, but another choice of orbitals often changes a share by 10 to 60% of itself, and typically moves a centre by 0.1 eV, or by 0.3 for an early metal's d and 0.7 for a metal's p."}, "notes": ["Our DFT code projects the states on free atoms' orbitals, made orthogonal by Löwdin's method, and our own script averages over energy, so counts and shares are approximate.", "A shell's centre is the mean energy of the middle 80% of its filled states, over all its element's atoms, and its marks are the means around their 10% and 90% points. Its count includes its share of the bonds, so a formally empty shell has one too.", "Energies are from the Fermi level, and states are counted down to −12 eV, or −17 for Ge 4s, Ge 4p and Si 3p. A shell may have gaps between its marks, so its centre is a mean and needn't be a level. Weight in a distant band can pull a mark far out, and the centre too.", "Densities of states are of both spins, and are converged to about 5%, except beside narrow peaks and in dips. Those at the Fermi level are averaged over about 0.1 eV, so beside a steep edge they take in its tail.", "The rest of the states lies in shells that aren't named, such as most elements' outer s, or in no orbital, as between the atoms. Most metals' empty p shells aren't projected on, so their neighbours' counts and shares take in part of that weight.", "These states are calculated without spin–orbit coupling, which would split Ir 5d."], "structure": {"cell": {"a": 3.446, "b": 5.562, "c": 6.223}, "sites": [["Ir", "2a", 0, 0.242, 0], ["Ir", "2a", 0, 0.7562, 0.0875], ["Ge", "2a", 0, 0.563, 0.7224], ["Si", "2a", 0, 0.0636, 0.3681]], "relaxed_in": "r²SCAN", "starting_structure": "a calculated one from the Open Quantum Materials Database"}, "values": {"filled_shells": {"Ir 5d": {"electrons_per_atom": 8.1, "centre_eV": -3.14, "lower_mark_eV": -6.1, "upper_mark_eV": -0.8}, "Ge 4s": {"electrons_per_atom": 1.4, "centre_eV": -9.45, "lower_mark_eV": -11.7, "upper_mark_eV": -4.0}, "Ge 4p": {"electrons_per_atom": 2.7, "centre_eV": -4.37, "lower_mark_eV": -8.2, "upper_mark_eV": -1.2}, "Si 3p": {"electrons_per_atom": 2.6, "centre_eV": -4.45, "lower_mark_eV": -8.1, "upper_mark_eV": -1.3}}, "states_at_the_fermi_level_per_eV_per_atom": 0.5, "mean_states_per_eV_per_atom_in_ranges_from_the_fermi_level": {"−1.5 to 0 eV": 0.74, "−0.3 to 0 eV": 0.61, "0 to 0.3 eV": 0.38, "0 to 1.5 eV": 0.19}, "shares_at_the_fermi_level_percent": {"Ir 5d": 59, "Ge 4p": 15, "Si 3p": 14, "Ge 4s": 3, "the rest": 9}, "states_at_the_fermi_level_per_eV_per_atom_of_its_element": {"Ir 5d": 0.59, "Ge 4s": 0.052, "Ge 4p": 0.3, "Si 3p": 0.27}}, "ground_state": {"method": "r²SCAN", "program": "our DFT code", "energy_above_hull_meV_per_atom": 34, "magnetic_order": "none"}, "notes_on_the_results": {"notes": ["Within 1.5 eV of the Fermi level the density of states, per eV and atom and averaged over about 0.1 eV, is highest (1.06) at −1.05 eV. Within 1.5 eV of the Fermi level it is lowest (0.13) at +1.25 eV.", "The remaining notes are on the crystal's structure and ground state.", "The crystal lies 34 meV per atom above another structure of this formula, one from Alexandria in space group P2_1/c."]}, "run_times": {"this_property": ["Our DFT code, r²SCAN single point with density of states (8 atoms, 420 k-points, 2,508-point k-mesh for the density of states): 54 s on 16 vCPUs (Intel Xeon)."]}}